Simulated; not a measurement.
{"formula": "MgVO2", "space_group": "R-3m", "property": "effective masses", "method": {"name": "r²SCAN+U without spin–orbit coupling or phonons, as the bare bands' conductivity masses, averaged over each edge's carriers at 300 K", "program": "The DFT code and BoltzTraP2 26.3.1"}, "notes": ["A carrier's mass is the harmonic mean over directions.", "The distance to the next band is the least at one k-point, among the states within 0.1 eV of the edge.", "The masses are averaged over magnetic domains.", "The moments are held in their order, which a real crystal may have lost at 300 K. Another order, even of nearly the same energy, can halve or double a heavy mass.", "The magnetic cell is 4 times as large as the crystal's primitive cell. That folds the bands, so the next band can be the same one, brought from another wavevector.", "These masses can depend strongly on the U, and with the same U two codes differed by a quarter in one of our tests. Real carriers in such a crystal may hop as small polarons, which are left out.", "The remaining notes are on the crystal's structure and ground state.", "In our tests on oxides, the gap in r²SCAN with a U missed measured ones by 0.5 eV on average, and was about as often too wide as too narrow.", "r²SCAN+U can choose the wrong magnetic order, or give one to a crystal that really has none."], "caution": "Some of these results are doubtful; see the notes after them.", "structure": {"cell": {"a": 2.988, "c": 14.992}, "sites": [["Mg", "3a", 0, 0, 0], ["V", "3b", 0, 0, 0.5], ["O", "6c", 0, 0, 0.2543]], "relaxed_in": "r²SCAN+U (U = 1 eV on V)", "starting_structure": "a calculated one from the Open Quantum Materials Database"}, "values": {"electron_mass_mₑ": 0.41, "electron_masses_by_direction_mₑ": {"in the ab plane": 0.41, "along c": 0.41}, "electron_density_of_states_mass_mₑ": 0.4, "effective_density_of_conduction_states_at_300_K_per_cm3": 6.4e+18, "distance_to_the_next_conduction_band_of_its_spin_eV": 0.94, "hole_mass_mₑ": 5.0, "hole_masses_by_direction_mₑ": {"in the ab plane": 3.7, "along c": 17}, "hole_density_of_states_mass_mₑ": 10, "effective_density_of_valence_states_at_300_K_per_cm3": 8.2e+20, "distance_to_the_next_valence_band_of_its_spin_eV": 0.0}, "ground_state": {"method": "r²SCAN+U", "program": "dft", "energy_above_hull_meV_per_atom": 0, "magnetic_order": "antiferromagnetic"}, "notes_on_the_results": {"notes": ["Two bands of one spin meet at the valence top.", "The remaining notes are on the crystal's structure and ground state.", "The lowest calculated mixture of competing phases rests on the fitted energy of V, with which that metal's compounds are usually off by 0.1 eV for each of its atoms, and seldom by over 0.3. Alloys and other metal-rich compounds of V are left out in r²SCAN+U, and one of them might lower the mixture.", "A non-collinear magnetic order, of which none was calculated, is likely to be lower.", "In its magnetic order, a distortion strains the crystal by up to 0.5% and shifts atoms by up to 0.05 Å, which is averaged out in the structure that is given."], "on_the_method": {"known_error": "We have no test on magnets or on bands as narrow as its holes', whose masses depend strongly on the functional and the U, and whose real carriers often hop as small polarons."}}, "run_times": {"this_property": ["r²SCAN+U single point with band energies, 6 runs (16 atoms, 216 k-points, spin-polarised): from 11 s (bands at 1 k-point) to 61 s (bands at 320 k-points) on 16 vCPUs, summing to 3.4 min.", "BoltzTraP2, band interpolation and Boltzmann transport (16 atoms, 10 bands, 621 irreducible k-points): 11 s on 4 vCPUs (AMD EPYC).", "Together these used 54 vCPU-minutes."]}}